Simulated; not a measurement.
{"material": "amorphous SiO₂/largely crystalline HfO₂ with an oxide layer of 50% Ce and 50% Sn", "family": "dipole layers between amorphous silica and largely crystalline hafnia", "design": {"dopant": "Sn", "codopant": "Ce", "share": 50}, "added_cations_1e14_per_cm2": {"Ce": 3.63, "Sn": 3.63}, "method": "Learned potentials made this structure. NEP89 quenched the two films, and PET-MAD relaxed them, and then, with every mass set to 25 u, melted the middle of the stack at 5000 K, held it at 3200 K for 4.5 ps, cooled it to 1400 K in 9 ps and then to 100 K, and relaxed it. r²SCAN at 500 eV (PAW, Γ point, dipole correction) then relaxed it for up to 12 steps, towards 0.12 eV/Å. Atoms tagged 0 stayed where the potentials put them, and those tagged 2 moved as one body. The undoped stacks' and crystalline oxides' values were calculated beforehand in the DFT code, with the same PAW files. A threshold shift is the vacuum step of a blank, which is the same stack with a layer of HfO₂, less this stack's.", "check_against_measurements": "This method missed its check: for six elements, differences between mean shifts were 0.32 V off, where 0.25 was allowed and predicting no change gives 0.44. That supports a large change's direction, and not its size. The other quantities are unchecked. No measured shift was compared for Ce. No measured shift was compared for Sn.", "limits": "There is no silicon channel, gate metal or fixed charge, and the layer was put at the interface by hand. The potentials have no explicit long-range electrostatics. PET-MAD's energies favour large dipoles more than r²SCAN's do, so it probably exaggerates differences between layers. The slab's free faces can set its gap. The melt's height is fixed by an assumed volume for each oxide, which the added thickness mostly repeats.", "note": "This is one small glass. Its step scatters from glass to glass by 0.6 to 1.2 V, depending on the layer, so only the mean of many is a prediction. A state's shares are as the DFT code divides it among the atoms, and another division would give other shares.", "zero_of_the_shifts": "The blank only adds HfO₂ to HfO₂, which should shift nothing, yet its vacuum step lies 0.26 ± 0.05 V from that of the stack with no layer, for an unknown cause. So the zero of these shifts is unsure by about that much, and those from the blank were mostly more negative than the measured ones.", "threshold_shift_of_all_cells_V": {"mean": -0.331, "standard_error": 0.055, "cells": 119, "mean_from_the_stack_with_no_layer": -0.073}, "r2SCAN": {"vacuum_step_hafnia_less_silica_eV": -1.733, "slab_gap_eV": 0.698, "highest_filled_state_shares": {"O": 0.47, "Si": 0.02, "Hf": 0.01, "Sn": 0.47, "Ce": 0.04}, "lowest_empty_state_shares": {"O": 0.04, "Si": 0.0, "Hf": 0.0, "Sn": 0.01, "Ce": 0.95}, "threshold_shift_V": 0.214, "largest_force_left_eV_per_angstrom": 0.118, "dopants": {"Ce": {"effective_coordination_number": 5.68, "oxygen_bond_angstrom": 2.269, "share_of_its_oxygens_on_Si": 0.19, "share_of_its_oxygens_on_Hf": 0.62}, "Sn": {"effective_coordination_number": 4.59, "oxygen_bond_angstrom": 2.063, "share_of_its_oxygens_on_Si": 0.29, "share_of_its_oxygens_on_Hf": 0.53}}, "Si_O_Si_bridges": 44, "oxygens_on_one_Si": 9, "O_O_bonds": 1}, "structure_from_the_learned_potentials": {"cell_angstrom": [10.5, 10.5, 30.0], "elements": "O Si O Si O O O Si O O Si Si O O Si Si O Si O Si O O O O O O Si O O Si Si O Si O O O O O O O O O Si O Si Si Si Si O O O O O O O O Si Si O O O O Si Si O O Si O O O O Si O O Hf O Hf O O O O O O O Hf Hf O Hf O O O O O O O O O O O Hf O Hf O O O Hf Hf O Hf O Hf O O O O Hf O O O O O Hf Hf Hf O Hf O Hf O O O O O Hf Hf O Hf Hf Hf O Hf O Hf O Sn O Ce Sn O Ce O O O O Sn O O O Sn O O O Ce O O Ce O O", "tags": "100110101110011100010110001110011100100000011001011110001000101100111110121121111111111222122111222222212111222122212121222111112221211222211122111111111111111111111111", "positions_angstrom": [[7.432, 10.424, 10.733], [8.084, 5.656, 6.922], [2.458, 1.23, 8.118], [1.821, 2.099, 11.358], [4.036, 6.168, 10.308], [4.621, 7.228, 5.827], [2.442, 3.013, 10.172], [8.967, 0.831, 7.506], [6.873, 4.966, 18.633], [10.322, 2.485, 18.913], [7.683, 2.305, 13.743], [7.81, 8.662, 7.124], [7.625, 8.585, 8.757], [8.301, 6.828, 10.945], [3.008, 6.198, 11.602], [6.67, 9.301, 9.854], [8.011, 5.58, 8.55], [2.859, 3.557, 6.089], [8.404, 7.239, 6.595], [7.282, 7.585, 11.943], [5.014, 1.647, 7.565], [8.072, 8.705, 12.798], [8.692, 3.427, 13.054], [6.356, 9.006, 6.492], [0.539, 3.223, 8.287], [4.599, 8.04, 8.29], [7.195, 1.465, 11.225], [9.506, 4.65, 10.746], [8.918, 9.846, 16.743], [5.016, 5.669, 6.241], [3.93, 6.607, 8.717], [6.156, 8.236, 10.948], [1.244, 7.396, 9.563], [8.38, 0.935, 12.685], [9.648, 1.973, 6.558], [4.716, 5.544, 7.819], [0.379, 2.705, 11.843], [10.43, 6.488, 9.274], [6.643, 5.344, 6.157], [5.637, 10.237, 9.08], [2.336, 6.854, 8.474], [2.965, 3.714, 7.701], [6.07, 1.26, 8.712], [8.431, 2.376, 10.672], [5.187, 5.91, 13.518], [10.417, 3.417, 6.768], [4.815, 8.59, 6.761], [10.253, 9.852, 15.764], [9.85, 0.458, 8.801], [9.97, 9.806, 11.373], [5.074, 0.645, 17.443], [1.424, 0.72, 10.606], [1.848, 7.242, 11.086], [3.967, 4.629, 5.494], [7.546, 1.38, 8.065], [0.984, 8.976, 9.366], [9.106, 9.961, 12.748], [3.644, 0.997, 6.976], [3.87, 9.921, 6.546], [9.304, 4.615, 6.537], [6.365, 1.996, 12.648], [1.226, 3.705, 5.786], [9.018, 5.891, 9.836], [9.384, 3.29, 11.576], [8.76, 9.914, 6.719], [3.258, 1.998, 5.73], [0.246, 10.27, 10.011], [3.814, 6.791, 13.005], [6.023, 2.004, 10.142], [6.525, 6.661, 13.012], [2.857, 2.036, 12.579], [2.073, 2.758, 8.653], [4.97, 2.446, 20.816], [3.292, 9.09, 22.684], [1.515, 8.984, 19.285], [10.133, 4.994, 18.679], [1.54, 7.976, 22.97], [1.472, 7.68, 20.862], [10.34, 7.598, 18.736], [3.227, 2.477, 18.763], [3.091, 6.904, 16.301], [1.535, 5.181, 20.409], [5.003, 10.453, 20.396], [5.105, 5.173, 20.536], [3.246, 1.121, 20.312], [1.509, 3.749, 18.966], [0.88, 0.49, 16.1], [10.291, 0.062, 24.072], [8.539, 4.16, 24.498], [5.038, 4.16, 24.506], [6.713, 2.36, 18.938], [8.542, 1.354, 24.447], [1.542, 9.414, 24.496], [5.071, 7.665, 20.772], [0.552, 8.405, 16.051], [1.573, 2.456, 20.796], [10.29, 9.09, 22.683], [8.539, 9.412, 24.498], [5.04, 6.603, 24.449], [3.292, 5.31, 24.074], [10.287, 1.313, 22.488], [3.292, 0.059, 24.075], [1.537, 6.604, 24.441], [8.509, 5.893, 16.166], [1.536, 1.356, 24.445], [10.333, 1.088, 20.397], [8.522, 3.671, 19.113], [5.309, 5.707, 15.139], [6.79, 0.06, 24.075], [3.293, 3.84, 22.684], [8.538, 2.724, 22.972], [8.522, 2.432, 20.805], [6.786, 3.841, 22.685], [3.292, 1.313, 22.492], [5.041, 9.411, 24.502], [6.928, 4.608, 16.258], [6.785, 6.564, 22.493], [8.178, 3.228, 17.079], [6.788, 9.092, 22.682], [10.38, 10.145, 18.929], [10.29, 6.562, 22.488], [8.539, 7.975, 22.972], [6.789, 5.309, 24.076], [3.347, 6.317, 20.354], [3.153, 3.972, 14.743], [10.252, 6.296, 20.37], [6.951, 7.717, 18.783], [3.493, 4.998, 16.457], [1.543, 4.162, 24.498], [3.291, 6.563, 22.491], [5.044, 1.354, 24.451], [1.548, 4.467, 16.983], [8.541, 6.601, 24.442], [6.801, 1.009, 20.431], [6.819, 6.35, 20.296], [10.291, 3.838, 22.683], [5.04, 7.973, 22.973], [1.542, 2.724, 22.971], [10.291, 5.31, 24.071], [2.951, 10.256, 18.556], [8.651, 9.021, 19.093], [7.077, 10.281, 18.707], [5.039, 2.723, 22.975], [6.789, 1.315, 22.491], [4.47, 2.856, 13.494], [6.74, 3.333, 14.723], [7.293, 1.095, 16.809], [5.053, 3.696, 19.108], [3.166, 7.715, 18.927], [5.032, 8.994, 18.764], [3.423, 5.011, 18.666], [8.52, 5.17, 20.6], [5.255, 9.972, 16.621], [5.076, 4.526, 12.686], [2.194, 7.814, 14.808], [9.968, 9.858, 14.133], [2.271, 4.882, 12.12], [4.448, 1.528, 14.925], [1.243, 4.288, 13.794], [1.01, 6.292, 14.48], [2.977, 9.545, 14.671], [8.618, 7.727, 20.769], [10.438, 6.157, 16.686], [8.568, 10.404, 20.641], [5.136, 3.883, 17.06], [3.056, 0.601, 16.125], [8.13, 1.328, 14.991], [1.602, 10.409, 20.733]]}, "structure_after_r2SCAN": {"cell_angstrom": [10.5, 10.5, 30.0], "elements": "O Si O Si O O O Si O O Si Si O O Si Si O Si O Si O O O O O O Si O O Si Si O Si O O O O O O O O O Si O Si Si Si Si O O O O O O O O Si Si O O O O Si Si O O Si O O O O Si O O Hf O Hf O O O O O O O Hf Hf O Hf O O O O O O O O O O O Hf O Hf O O O Hf Hf O Hf O Hf O O O O Hf O O O O O Hf Hf Hf O Hf O Hf O O O O O Hf Hf O Hf Hf Hf O Hf O Hf O Sn O Ce Sn O Ce O O O O Sn O O O Sn O O O Ce O O Ce O O", "tags": "100110101110011100010110001110011100100000011001011110001000101100111110121121111111111222122111222222212111222122212121222111112221211222211122111111111111111111111111", "positions_angstrom": [[7.455, 10.425, 10.702], [8.084, 5.656, 6.922], [2.458, 1.23, 8.118], [1.856, 2.08, 11.336], [4.047, 6.159, 10.299], [4.621, 7.228, 5.827], [2.479, 3.0, 10.163], [8.967, 0.831, 7.506], [6.956, 5.015, 18.393], [10.385, 2.491, 18.687], [7.748, 2.361, 13.654], [7.81, 8.662, 7.124], [7.625, 8.585, 8.757], [8.319, 6.836, 10.946], [3.003, 6.174, 11.566], [6.672, 9.306, 9.842], [8.011, 5.58, 8.55], [2.859, 3.557, 6.089], [8.404, 7.239, 6.595], [7.293, 7.607, 11.92], [5.014, 1.647, 7.565], [8.06, 8.738, 12.783], [8.741, 3.477, 12.964], [6.356, 9.006, 6.492], [0.539, 3.223, 8.287], [4.599, 8.04, 8.29], [7.249, 1.475, 11.167], [9.54, 4.658, 10.692], [8.963, 9.824, 16.585], [5.016, 5.669, 6.241], [3.93, 6.607, 8.717], [6.157, 8.243, 10.935], [1.24, 7.397, 9.553], [8.413, 0.963, 12.606], [9.648, 1.973, 6.558], [4.716, 5.544, 7.819], [0.429, 2.727, 11.821], [10.43, 6.488, 9.274], [6.643, 5.344, 6.157], [5.637, 10.237, 9.08], [2.336, 6.854, 8.474], [2.965, 3.714, 7.701], [6.07, 1.26, 8.712], [8.492, 2.37, 10.596], [5.199, 5.937, 13.45], [10.417, 3.417, 6.768], [4.815, 8.59, 6.761], [10.314, 9.859, 15.633], [9.85, 0.458, 8.801], [9.965, 9.776, 11.318], [5.086, 0.651, 17.238], [1.42, 0.715, 10.598], [1.838, 7.217, 11.078], [3.967, 4.629, 5.494], [7.546, 1.38, 8.065], [0.984, 8.976, 9.366], [9.109, 9.974, 12.675], [3.644, 0.997, 6.976], [3.87, 9.921, 6.546], [9.304, 4.615, 6.537], [6.428, 2.045, 12.571], [1.226, 3.705, 5.786], [9.018, 5.904, 9.821], [9.434, 3.296, 11.495], [8.76, 9.914, 6.719], [3.258, 1.998, 5.73], [0.25, 10.27, 9.983], [3.806, 6.798, 12.962], [6.049, 2.02, 10.127], [6.54, 6.69, 12.996], [2.912, 1.99, 12.544], [2.073, 2.758, 8.653], [5.036, 2.446, 20.574], [3.371, 9.085, 22.436], [1.588, 8.99, 19.032], [10.213, 5.002, 18.466], [1.618, 7.971, 22.721], [1.545, 7.687, 20.61], [10.425, 7.6, 18.477], [3.284, 2.484, 18.53], [3.005, 6.856, 16.087], [1.612, 5.193, 20.186], [5.072, 10.462, 20.157], [5.194, 5.18, 20.309], [3.31, 1.107, 20.065], [1.562, 3.75, 18.77], [0.932, 0.509, 15.952], [10.369, 0.058, 23.824], [8.618, 4.156, 24.25], [5.116, 4.155, 24.258], [6.795, 2.389, 18.73], [8.62, 1.35, 24.199], [1.621, 9.41, 24.248], [5.149, 7.668, 20.523], [0.64, 8.426, 15.885], [1.643, 2.458, 20.55], [10.368, 9.086, 22.435], [8.617, 9.408, 24.25], [5.118, 6.598, 24.2], [3.37, 5.305, 23.826], [10.366, 1.308, 22.24], [3.371, 0.055, 23.827], [1.616, 6.6, 24.193], [8.575, 5.954, 15.991], [1.614, 1.351, 24.197], [10.402, 1.08, 20.159], [8.61, 3.687, 18.905], [5.308, 5.728, 15.069], [6.869, 0.056, 23.826], [3.371, 3.836, 22.435], [8.617, 2.72, 22.724], [8.602, 2.426, 20.57], [6.865, 3.837, 22.437], [3.37, 1.309, 22.244], [5.119, 9.407, 24.254], [7.015, 4.666, 16.146], [6.863, 6.559, 22.244], [8.254, 3.266, 16.885], [6.866, 9.087, 22.434], [10.462, 10.156, 18.696], [10.368, 6.558, 22.24], [8.617, 7.971, 22.724], [6.867, 5.305, 23.828], [3.422, 6.332, 20.122], [3.22, 3.852, 14.67], [10.322, 6.318, 20.128], [7.002, 7.751, 18.54], [3.57, 4.99, 16.304], [1.621, 4.158, 24.25], [3.37, 6.559, 22.243], [5.122, 1.35, 24.202], [1.608, 4.475, 16.784], [8.62, 6.597, 24.194], [6.878, 1.006, 20.194], [6.902, 6.378, 20.056], [10.37, 3.834, 22.435], [5.118, 7.969, 22.725], [1.62, 2.72, 22.723], [10.37, 5.306, 23.823], [3.014, 10.26, 18.32], [8.719, 9.051, 18.807], [7.134, 10.313, 18.466], [5.118, 2.719, 22.727], [6.867, 1.311, 22.242], [4.551, 2.852, 13.368], [6.783, 3.359, 14.622], [7.26, 1.131, 16.592], [5.121, 3.691, 18.91], [3.253, 7.717, 18.688], [5.098, 9.007, 18.527], [3.5, 5.014, 18.461], [8.589, 5.178, 20.376], [5.318, 9.996, 16.41], [5.098, 4.564, 12.61], [2.219, 7.814, 14.565], [10.021, 9.88, 14.016], [2.311, 4.842, 12.098], [4.666, 1.474, 14.743], [1.266, 4.248, 13.756], [0.98, 6.326, 14.246], [3.02, 9.544, 14.484], [8.696, 7.734, 20.506], [10.534, 6.158, 16.466], [8.64, 10.4, 20.384], [5.221, 3.838, 16.889], [3.117, 0.652, 15.867], [8.296, 1.425, 14.89], [1.678, 10.403, 20.496]]}, "run_times": ["melt and quench of 2 cells with the learned potential PET-MAD, 64 runs (168 atoms): 2,200 to 5,643 s each on 4 vCPUs (AMD EPYC, Intel Xeon).", "r²SCAN relaxation, 127 runs (168 atoms): 482 to 7,716 s each on 16 vCPUs (AMD EPYC, Intel Xeon).", "HSE06 single point, 4 runs (168 atoms): 494 to 1,278 s each on 16 vCPUs (AMD EPYC, Intel Xeon)."]}